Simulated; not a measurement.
{"material": "amorphous C₃₈H₃₃Si₂₉ at 2.379 g/cm³", "family": "covalent amorphous films", "design": {"base": "C", "second": "Si", "second_percent": 29, "third": "H", "third_percent": 33, "fourth": null, "fourth_percent": 0, "packing": 102}, "nominal_atomic_percent": {"C": 38.0, "H": 33.0, "Si": 29.0}, "method": "One cell of this glass, which learned potentials quenched from the melt and DFT then relaxed. One cell's values scatter about the glass's. Springs hindered gas molecules from forming while it was hot, and where there is Si they also hinder any O from bonding to C or H. The density is an input. So fast a quench leaves far more dangling bonds than a real film has, and the composition may really crystallise or unmix. VASP then calculated the cells in r²SCAN+rVV10 at one k-point, without spin. A cell counts as relaxed if no force is over 0.15 eV/Å. A learned potential proposes how the ions follow a strain or a field, and directions in which it slides are pinned. That can leave one cell's modulus a fifth too high. The moduli are Voigt's averages, an upper bound. Neighbours are counted within 0.4 Å of the sum of their covalent radii but not across four-membered rings, and their means are over the atoms other than hydrogen. The mean bond length averages each kind of bond's median, and leaves out bonds to hydrogen. The formation energy is from the elements' crystals and molecules, whose runs had their own cutoff and k-meshes, with no correction. The electrons' responses are plain r²SCAN's. The spectrum is of independent electrons on a finer mesh, with the empty bands raised by HSE06's shift. The index is at 633 nm, from ε∞ in a finite field, with that spectrum's dispersion. A defect's absorption can pull a cell's index below √ε∞.", "check_against_measurements": {"summary": "Against measurements on deposited films, at their measured densities, this method's mean error, and its root-mean-square error in a change, were: Young's modulus 15% high and 31% (9 cases, and 4 with no value); index 31% high and 76% (10 cases, and 7 with no value); dielectric constant κ 4% low and 23% (13 cases, and 1 with no value). Over amorphous materials of all sorts, they were 1% high and 2% for 50 bond lengths, and 1% high and 13% for 53 coordination numbers. The index did no better than predicting no change. No formation energy or thermal conductivity was compared.", "properties": {"Young's modulus": {"bar": "missed, with an error in a change of 31%, against a bar of 22% and 143% for predicting no change", "least_change_taken_as_resolved": "37%"}, "dielectric constant κ": {"bar": "missed, with an error in a change of 23%, against a bar of 15% and 40% for predicting no change", "least_change_taken_as_resolved": "27%"}, "mean bond length": {"bar": "missed, with an error in a change of 2.7% among films, against a bar of 2% and 22% for predicting no change", "least_change_taken_as_resolved": "4%"}, "mean coordination number": {"bar": "missed, with an error in a change of 13% (15% among films), against a bar of 10% and 69% for predicting no change", "least_change_taken_as_resolved": "17%"}}, "failed": {"refractive index": "an error in a change of 76%, against a bar of 3.5% and 18% for predicting no change"}}, "atoms_in_the_cell": {"C": 49, "H": 42, "Si": 37}, "density_g_per_cm3": 2.379, "youngs_modulus_gpa": 193.761, "mean_coordination": 3.988, "mean_bond_length_angstrom": 1.876, "formation_energy_ev_per_atom": -0.031, "pressure_gpa": 1.244, "static_dielectric_constant": 7.476, "refractive_index": 2.33, "bulk_modulus_gpa": 114.511, "shear_modulus_gpa": 79.542, "electronic_dielectric_constant": 5.134, "hse06_gap_between_levels_at_gamma_ev": 2.482, "failures": [], "structure_from_the_learned_potential": {"cubic_cell_side_angstrom": 10.524, "positions_angstrom": {"C": [[10.018, 2.516, 1.791], [6.397, 1.994, 2.413], [6.791, 4.301, 7.598], [2.21, 7.872, 10.141], [2.518, 7.5, 7.152], [10.126, 10.271, 3.271], [7.898, 9.027, 5.327], [8.483, 5.998, 5.464], [6.383, 2.821, 7.802], [4.184, 3.315, 9.707], [3.922, 8.248, 1.839], [7.186, 8.114, 8.018], [8.917, 7.596, 2.764], [8.699, 2.791, 5.597], [7.666, 1.177, 2.048], [3.981, 9.634, 1.079], [5.87, 0.613, 9.695], [9.519, 4.172, 8.124], [7.184, 10.266, 1.916], [3.78, 4.555, 6.746], [9.348, 1.293, 9.429], [2.404, 10.141, 8.373], [1.404, 2.611, 7.299], [5.547, 5.402, 1.286], [3.182, 6.243, 4.31], [4.328, 1.679, 5.526], [1.12, 0.166, 0.418], [5.637, 6.749, 6.14], [1.109, 3.035, 10.148], [4.777, 6.257, 9.103], [7.85, 6.075, 10.034], [7.403, 3.342, 10.427], [9.853, 2.767, 4.594], [10.144, 7.051, 8.189], [6.173, 7.094, 3.428], [0.173, 8.007, 5.301], [1.952, 5.24, 8.882], [10.368, 5.764, 0.492], [8.01, 4.628, 2.717], [0.856, 9.86, 8.07], [5.391, 4.305, 4.285], [3.082, 9.659, 5.229], [0.897, 5.167, 6.134], [7.449, 2.321, 4.93], [6.472, 8.227, 0.473], [2.723, 5.272, 1.271], [2.422, 3.414, 4.291], [9.627, 8.816, 0.262], [0.359, 5.374, 3.382]], "H": [[4.042, 9.859, 4.761], [5.023, 7.619, 6.371], [2.908, 7.262, 4.054], [6.493, 8.926, 7.773], [0.512, 0.092, 7.354], [6.635, 2.279, 5.632], [6.752, 0.304, 9.125], [0.542, 10.48, 3.803], [2.655, 8.807, 4.721], [2.432, 2.505, 3.685], [5.782, 2.227, 1.541], [2.615, 0.682, 8.281], [2.268, 2.101, 1.874], [1.772, 1.596, 7.175], [7.187, 2.128, 7.541], [9.214, 7.016, 7.619], [6.215, 8.086, 3.871], [5.028, 0.334, 9.048], [8.073, 8.632, 8.393], [5.759, 1.353, 3.035], [3.666, 2.675, 10.429], [4.16, 1.238, 4.547], [8.5, 1.147, 8.754], [1.163, 7.756, 9.861], [5.25, 1.258, 5.901], [3.642, 10.407, 1.778], [3.831, 8.452, 2.902], [1.444, 8.911, 2.271], [9.649, 4.944, 0.551], [5.218, 4.89, 2.204], [5.541, 2.537, 7.184], [4.752, 9.279, 7.338], [8.948, 2.102, 6.419], [1.214, 7.253, 2.039], [7.043, 9.528, 4.869], [2.065, 2.733, 9.722], [3.527, 1.329, 6.167], [8.23, 9.709, 6.118], [6.715, 9.977, 2.873], [2.434, 10.512, 5.043], [1.101, 8.228, 4.77], [7.573, 1.283, 4.58]], "Si": [[8.596, 2.073, 0.576], [0.307, 9.59, 1.636], [2.615, 5.927, 6.075], [8.324, 4.392, 6.507], [9.744, 3.902, 3.062], [10.325, 6.535, 2.144], [0.983, 3.353, 5.537], [9.377, 8.801, 4.2], [10.353, 6.164, 5.066], [6.74, 3.426, 3.564], [5.539, 7.223, 1.718], [10.508, 2.688, 8.667], [4.311, 4.998, 0.035], [7.976, 4.51, 9.06], [10.339, 10.254, 9.671], [7.374, 7.414, 6.251], [4.095, 3.488, 5.205], [2.26, 4.982, 3.239], [5.791, 9.956, 0.624], [2.59, 9.697, 10.247], [3.316, 9.169, 7.034], [7.276, 4.884, 0.962], [9.334, 1.407, 3.128], [5.293, 5.424, 7.411], [1.382, 4.816, 0.047], [5.905, 2.511, 9.553], [8.09, 8.707, 1.331], [0.703, 8.172, 7.183], [2.6, 7.118, 1.22], [2.985, 6.8, 8.803], [5.079, 6.043, 4.491], [6.451, 7.178, 9.484], [1.061, 1.925, 1.031], [7.836, 6.254, 3.619], [0.367, 5.377, 7.886], [9.497, 7.023, 9.955], [2.864, 3.769, 8.139]]}}, "structure_relaxed_by_dft": {"cubic_cell_side_angstrom": 10.524, "positions_angstrom": {"C": [[10.026, 2.531, 1.796], [6.408, 2.011, 2.389], [6.795, 4.313, 7.616], [2.197, 7.873, 10.151], [2.508, 7.519, 7.145], [10.115, 10.267, 3.255], [7.906, 9.024, 5.339], [8.484, 5.997, 5.471], [6.394, 2.817, 7.793], [4.177, 3.3, 9.696], [3.912, 8.247, 1.84], [7.172, 8.096, 8.025], [8.93, 7.587, 2.758], [8.694, 2.775, 5.607], [7.678, 1.185, 2.047], [3.978, 9.64, 1.08], [5.889, 0.605, 9.696], [9.523, 4.181, 8.116], [7.188, 10.274, 1.932], [3.774, 4.561, 6.748], [9.354, 1.304, 9.425], [2.418, 10.152, 8.374], [1.404, 2.607, 7.307], [5.551, 5.393, 1.288], [3.177, 6.249, 4.304], [4.314, 1.673, 5.533], [1.118, 0.175, 0.417], [5.633, 6.746, 6.136], [1.103, 3.043, 10.146], [4.76, 6.261, 9.111], [7.85, 6.08, 10.054], [7.409, 3.349, 10.418], [9.851, 2.762, 4.596], [10.131, 7.064, 8.191], [6.186, 7.097, 3.423], [0.172, 8.012, 5.301], [1.953, 5.254, 8.884], [10.371, 5.77, 0.492], [8.014, 4.621, 2.722], [0.866, 9.869, 8.072], [5.376, 4.309, 4.262], [3.061, 9.669, 5.194], [0.9, 5.167, 6.143], [7.446, 2.304, 4.919], [6.47, 8.231, 0.477], [2.717, 5.258, 1.272], [2.424, 3.406, 4.302], [9.639, 8.812, 0.271], [0.365, 5.386, 3.385]], "H": [[4.025, 9.888, 4.735], [5.016, 7.613, 6.392], [2.865, 7.257, 4.034], [6.45, 8.885, 7.757], [0.512, 0.113, 7.367], [6.616, 2.256, 5.61], [6.786, 0.306, 9.135], [0.535, 10.478, 3.789], [2.664, 8.798, 4.687], [2.434, 2.486, 3.709], [5.807, 2.257, 1.505], [2.636, 0.699, 8.308], [2.292, 2.109, 1.868], [1.778, 1.593, 7.181], [7.205, 2.13, 7.524], [9.207, 6.995, 7.616], [6.229, 8.093, 3.868], [5.057, 0.316, 9.03], [8.048, 8.646, 8.401], [5.753, 1.362, 2.995], [3.678, 2.651, 10.432], [4.175, 1.248, 4.537], [8.506, 1.152, 8.745], [1.154, 7.743, 9.865], [5.215, 1.227, 5.946], [3.634, 10.419, 1.781], [3.834, 8.432, 2.911], [1.464, 8.938, 2.309], [9.665, 4.94, 0.589], [5.225, 4.89, 2.217], [5.549, 2.562, 7.161], [4.759, 9.285, 7.287], [8.948, 2.074, 6.427], [1.25, 7.262, 2.076], [7.041, 9.544, 4.911], [2.066, 2.742, 9.726], [3.473, 1.34, 6.14], [8.273, 9.691, 6.138], [6.727, 9.983, 2.897], [2.387, 10.503, 4.995], [1.105, 8.221, 4.769], [7.586, 1.26, 4.575]], "Si": [[8.612, 2.085, 0.56], [0.32, 9.584, 1.637], [2.613, 5.935, 6.07], [8.336, 4.383, 6.515], [9.747, 3.917, 3.068], [10.345, 6.543, 2.14], [0.986, 3.351, 5.547], [9.377, 8.798, 4.192], [10.361, 6.161, 5.072], [6.74, 3.426, 3.567], [5.539, 7.217, 1.717], [10.509, 2.69, 8.661], [4.306, 4.987, 0.04], [7.987, 4.52, 9.069], [10.337, 10.26, 9.676], [7.37, 7.409, 6.252], [4.101, 3.495, 5.211], [2.266, 4.969, 3.24], [5.797, 9.959, 0.637], [2.58, 9.699, 10.254], [3.307, 9.189, 7.004], [7.278, 4.881, 0.974], [9.337, 1.418, 3.141], [5.286, 5.423, 7.417], [1.381, 4.823, 0.041], [5.916, 2.502, 9.549], [8.089, 8.7, 1.344], [0.694, 8.18, 7.177], [2.586, 7.105, 1.228], [2.973, 6.816, 8.798], [5.071, 6.052, 4.479], [6.44, 7.168, 9.5], [1.07, 1.93, 1.033], [7.845, 6.241, 3.628], [0.368, 5.394, 7.892], [9.491, 7.022, 9.96], [2.857, 3.776, 8.143]]}}, "run_times": ["melt and quenches on learned NEPs in LAMMPS, and an anneal on PET-MAD-S 1.6, 6 runs (127 to 132 atoms): 7,314 to 7,699 s each on 4 vCPUs (AMD EPYC).", "r²SCAN+rVV10 relaxation in VASP, 6 runs (127 to 132 atoms): 287 to 860 s each on 16 vCPUs (AMD EPYC).", "r²SCAN response to a field in VASP, with no result: 118 s on 16 vCPUs (AMD EPYC).", "r²SCAN+rVV10 elastic constants in VASP, 6 runs (127 to 132 atoms): 665 to 1,315 s each on 16 vCPUs (AMD EPYC, Intel Xeon).", "HSE06 levels in VASP, 4 runs (127 to 132 atoms): 69 to 365 s each on 16 vCPUs (Intel Xeon).", "r²SCAN optical spectrum in VASP, 4 runs (127 to 132 atoms): 263 to 698 s each on 16 vCPUs (AMD EPYC, Intel Xeon).", "r²SCAN response to a field in VASP, 3 runs (127 to 132 atoms): 691 to 896 s each on 16 vCPUs (AMD EPYC, Intel Xeon).", "r²SCAN+rVV10 force constants in VASP, 3 runs (127 to 132 atoms): 355 to 555 s each on 16 vCPUs (AMD EPYC, Intel Xeon)."]}